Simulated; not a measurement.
{"title": "Diffusion of N through Pd₂Si, as an interstitial", "series": ["Light impurities in Pd₂Si, between the sites", "N in silicides, between the sites"], "method": "Plane-wave PAW DFT in VASP 6.6.1, in a neutral periodic cell of the ideal crystal, of fixed size, with no spin–orbit coupling. The supercells have no spin, though PBEsol tested the guest's main structures for a moment. The learned potentials PET-OMat-S 1.0 and PET-MAD-S 1.6 proposed structures and shaped the optimiser's steps, and give none of the values. r²SCAN relaxed them with quicker settings: a coarse 2×2×2 k-mesh, a smearing of 0.2 eV, a cutoff of 400 eV, and softer PAW datasets, some with fewer semicore shells. Those also gave the guest's force constants, by central differences with the host held still. Its final energies are single points at 500 eV, with the recommended or harder datasets, on a 5×5×4 mesh in the coarse mesh's density (Harris's energy), extrapolated from a smearing of 0.1 eV to none. For those each structure was given any symmetry that it had within 0.1 Å, and stretched to those datasets' lattice, which was relaxed at 800 eV. r²SCAN+rVV10, PBEsol and RPBE gave single points at those structures on the coarse mesh, stretched to each one's own lattice (for r²SCAN+rVV10 only to first order, by the pressure), and take r²SCAN's correction for the mesh and its force constants. Each relaxed its own gases and elements.", "search": "Between them the potentials found 24 forms and tried 128 paths. r²SCAN's runs on those that could matter numbered 32 for single points, 1 for relaxations and 4 for searches for saddles. Each new saddle that converged was followed down to its ends. Twenty random cases were searched again, harder and from another seed but with the same potentials. They gave no path that was over 0.02 eV (1%) lower. The guest may push out a host atom that stays near, but the crystal has no other defect. In a real film, grain boundaries are often much faster than the lattice.", "definitions": "A migration barrier is the highest saddle of the lowest path found on which the guest can travel without end in those directions, over its lowest form. Directions are on the conventional cell's three axes. The diffusivity is a lone interstitial's, from harmonic transition-state theory for each hop found, summed over the crystal's network of them. It counts only the guest's own vibrations, and leaves out the host's, tunnelling, recrossing, expansion, melting and changes of phase. The theory fails where a barrier is under a few kT, and an error of 0.1 eV is 0.75 decades at 400 °C. The activation energy and D₀ are those of the tangent to ln D against 1/kT. The permeability is the interstitials' steady flux times a film's thickness, with 1 bar of each named gas on one side and no guest on the other. It assumes a dilute solution, surfaces in equilibrium with the gases, and that no compound of the guest forms, so under a reactive gas it's only a coefficient, to be scaled down to the guest's real activity. A relaxation volume is the defect's swelling of the crystal at a fixed shape: the rise in the cell's pressure times its volume, over the bulk modulus for an even scaling of the perfect crystal. A free crystal's can differ much where the crystal is anisotropic or its atoms shift under pressure, and a small one even in sign. The strain energy is roughly what the even swelling would release, and hasn't been taken off.", "known_errors": "The main method was set against measurements of B, C, N or O in compounds: 1 of its activation energies was off by 8% (0.17 eV too high). That had too few cases for a verdict. Any other quantity here is unchecked. In tests, a still finer mesh moved barriers by up to 0.04 eV (3%) in eight cases, harder datasets at 600 eV by up to 0.01 eV (1%) in six, and a self-consistent density by as much in five. The fine mesh's own correction can be 0.2 eV (about 10%), so the path that the coarse one chose may not be quite the lowest. The cell's size wasn't tested. Relaxation volumes come from the coarse mesh, and were up to 12% off for five interstitials, and probably about 20% for copper's vacancy, though one doubtful test gave 50%. A hop that seemed to lie well under the highest had only one single point, which can miss its top.", "host": {"name": "Pd₂Si", "structure": "Fe₂P type", "space_group": "P-62m (189)", "r²SCAN lattice constants, Å": [6.475, 6.475, 3.509], "r²SCAN bulk modulus, under a uniform stretch with no relaxation, GPa": 197, "supercell": "108 sites, about 11 Å or more from their images", "formation energy, eV per atom": {"r²SCAN": -0.69, "r²SCAN+rVV10": -0.7, "PBEsol": -0.76, "RPBE": -0.66}, "r²SCAN mean Bader charges, e": {"Pd": -0.39, "Si": 0.77}}, "traps": "In r²SCAN, the Pd vacancy binds this guest by 0.59 eV. In r²SCAN, the Si vacancy binds this guest by 0.62 eV. That vacancy isn't a plain one: with the guest a host atom leaves its site. Such traps lower the effective diffusivity, but not the steady permeation by interstitials.", "values": {"migration barrier along [0 0 1], eV": {"static": {"r²SCAN": 1.08, "r²SCAN+rVV10": 1.13, "PBEsol": 1.11, "RPBE": 1.05}, "with zero-point energies": {"r²SCAN": 1.1, "r²SCAN+rVV10": 1.15, "PBEsol": 1.12, "RPBE": 1.07}}, "migration barrier in all three dimensions, eV": {"static": {"r²SCAN": 1.74, "r²SCAN+rVV10": 1.79, "PBEsol": 1.69, "RPBE": 1.62}, "with zero-point energies": {"r²SCAN": 1.75, "r²SCAN+rVV10": 1.8, "PBEsol": 1.7, "RPBE": 1.63}}, "agreement": "r²SCAN, r²SCAN+rVV10, PBEsol and RPBE put the lowest static barrier from 1.05 to 1.13 eV, a spread of 7% of r²SCAN's value.", "diffusivity in the fastest direction": {"direction, in r²SCAN at 400 °C": "along [0 0 1]", "log₁₀ D, with D in m²/s": {"100 °C": {"r²SCAN": -21.5, "r²SCAN+rVV10": -22.1, "PBEsol": -21.8, "RPBE": -21.0}, "400 °C": {"r²SCAN": -14.9, "r²SCAN+rVV10": -15.3, "PBEsol": -15.1, "RPBE": -14.7}, "800 °C": {"r²SCAN": -11.9, "r²SCAN+rVV10": -12.2, "PBEsol": -12.0, "RPBE": -11.8}}, "activation energy at 400 °C, eV": {"r²SCAN": 1.08, "r²SCAN+rVV10": 1.13, "PBEsol": 1.11, "RPBE": 1.05}, "log₁₀ D₀ at 400 °C, with D₀ in m²/s": {"r²SCAN": -6.8, "r²SCAN+rVV10": -6.8, "PBEsol": -6.8, "RPBE": -6.8}}, "diffusivity in the slowest direction": {"direction, in r²SCAN at 400 °C": "within the (0 0 1) plane", "log₁₀ D, with D in m²/s": {"100 °C": {"r²SCAN": -30.5, "r²SCAN+rVV10": -31.1, "PBEsol": -29.7, "RPBE": -28.8}, "400 °C": {"r²SCAN": -20.0, "r²SCAN+rVV10": -20.3, "PBEsol": -19.6, "RPBE": -19.1}, "800 °C": {"r²SCAN": -15.1, "r²SCAN+rVV10": -15.3, "PBEsol": -14.9, "RPBE": -14.5}}, "activation energy at 400 °C, eV": {"r²SCAN": 1.74, "r²SCAN+rVV10": 1.79, "PBEsol": 1.69, "RPBE": 1.62}, "log₁₀ D₀ at 400 °C, with D₀ in m²/s": {"r²SCAN": -6.9, "r²SCAN+rVV10": -6.9, "PBEsol": -6.9, "RPBE": -6.9}}, "log₁₀ of the permeability in the fastest direction, in atoms m⁻¹ s⁻¹": {"under N₂": {"100 °C": {"r²SCAN": -23.3, "r²SCAN+rVV10": -22.9, "PBEsol": -23.9, "RPBE": -26.6}, "400 °C": {"r²SCAN": -5.1, "r²SCAN+rVV10": -4.8, "PBEsol": -5.4, "RPBE": -6.9}, "800 °C": {"r²SCAN": 3.4, "r²SCAN+rVV10": 3.6, "PBEsol": 3.2, "RPBE": 2.3}}, "under NH₃ and H₂": {"100 °C": {"r²SCAN": -26.6, "r²SCAN+rVV10": -26.2, "PBEsol": -30.4, "RPBE": -27.7}, "400 °C": {"r²SCAN": -4.3, "r²SCAN+rVV10": -4.1, "PBEsol": -6.5, "RPBE": -5.0}, "800 °C": {"r²SCAN": 6.2, "r²SCAN+rVV10": 6.3, "PBEsol": 4.8, "RPBE": 5.8}}}}, "the lowest form, in r²SCAN": {"form": "The guest lies 1.75 Å from the nearest site, which is one of Si.", "guest's nearest atoms' distances, Å": {"Si": [1.77, 1.77]}, "guest's Bader charge, e": -1.72, "guest's Bader volume, Å³": 11.1, "quanta of the guest's vibrations, meV": [23, 23, 90], "relaxation volume, Å³": 8.7, "strain energy of the fixed cell, eV": 0.03, "atoms around the guest (x y z from it, Å)": "Si 0.00 0.00 1.77; Si 0.00 0.00 -1.77; Pd -0.67 -2.23 0.00; Pd -1.60 1.70 0.00; Pd 2.27 0.54 0.00; Pd -2.43 -0.40 1.73; Pd 1.56 -1.90 1.73; Pd 0.87 2.30 1.73; Pd -2.43 -0.40 -1.73; Pd 1.56 -1.90 -1.73; Pd 0.87 2.30 -1.73"}, "the highest saddle for travel along [0 0 1], in r²SCAN": {"on a hop in which": "an atom of Si moves 0.98 Å", "form": "The guest lies 1.12 Å from the nearest site, which is one of Si. Site with no atom of its own within 0.7 Å: Si (1.1 Å from the guest). An atom of Si (1.7 Å from the guest) lies off the sites, or shares one.", "guest's nearest atoms' distances, Å": {"Si": [1.66], "Pd": [2.12, 2.15]}, "guest's Bader charge, e": -1.48, "guest's Bader volume, Å³": 10.4, "quanta of the guest's vibrations, meV": [41, 54, 100], "relaxation volume, Å³": 13.5, "strain energy of the fixed cell, eV": 0.07, "atoms around the guest (x y z from it, Å)": "Si -1.51 0.37 -0.58; Pd -0.23 -2.10 -0.03; Pd 1.14 -0.23 1.80; Pd 0.50 2.11 -0.01; Pd 1.22 -0.26 -1.80; Si 2.25 -1.63 0.00; Pd 3.12 0.71 -0.01; Pd -1.81 2.17 1.71; Pd -2.51 -1.37 1.73; Pd -2.54 -1.41 -1.76; Pd -1.80 2.36 -1.75"}, "the highest saddle for travel in all three dimensions, in r²SCAN": {"on a hop in which": "the guest moves 1.28 Å", "form": "The guest lies 1.66 Å from the nearest site, which is one of Pd.", "guest's nearest atoms' distances, Å": {"Si": [1.82, 1.82], "Pd": [2.04, 2.14, 2.14]}, "guest's Bader charge, e": -1.74, "guest's Bader volume, Å³": 10.4, "quanta of the guest's vibrations, meV": [51, 63, 65], "relaxation volume, Å³": 13.4, "strain energy of the fixed cell, eV": 0.07, "atoms around the guest (x y z from it, Å)": "Si -1.64 0.79 0.00; Si 1.50 -1.03 0.00; Pd -1.02 -1.77 0.00; Pd 0.38 0.65 -2.00; Pd 0.38 0.65 2.00; Pd 2.47 1.28 0.00; Pd -0.12 2.78 0.00; Pd -3.04 -0.79 -1.73"}, "path": {"about": "These hops can be repeated without end, with any steps between forms that differ by under 0.35 Å, which are taken to have no barrier and aren't listed. Energies here are r²SCAN's with the quicker settings, which can be 0.1 eV or more off, over form A, which is the lowest. A form with no energy wasn't fully relaxed in DFT, and its shape may be a learned potential's.", "forms": {"A": {"energy, eV": 0.0, "form": "The guest lies 1.75 Å from the nearest site, which is one of Si.", "guest's nearest atoms' distances, Å": {"Si": [1.77, 1.77]}}, "B": {"energy, eV": null, "form": "The guest lies 1.13 Å from the nearest site, which is one of Si.", "guest's nearest atoms' distances, Å": {"Si": [1.73], "Pd": [2.19, 2.2, 2.21]}}, "C": {"energy, eV": null, "form": "The guest lies 0.96 Å from the nearest site, which is one of Si. Site with no atom of its own within 0.7 Å: Si (1.0 Å from the guest). An atom of Si (1.7 Å from the guest) lies off the sites, or shares one.", "guest's nearest atoms' distances, Å": {"Si": [1.67], "Pd": [2.13, 2.15]}}, "D": {"energy, eV": null, "form": "The guest lies 1.29 Å from the nearest site, which is one of Si.", "guest's nearest atoms' distances, Å": {"Si": [1.67], "Pd": [2.14, 2.15, 2.15]}}}, "hops": [{"from": "A", "to": "B", "top, eV": null, "note": "No saddle was shown to join these forms. The path is a learned potential's or a straight one, which DFT checked only by single points."}, {"from": "B", "to": "C", "in which": "the guest moves 1.48 Å", "top, eV": 1.07}, {"from": "C", "to": "D", "in which": "an atom of Si moves 0.98 Å", "top, eV": 1.09}, {"from": "D", "to": "C", "in which": "an atom of Si moves 0.98 Å", "top, eV": 1.09}, {"from": "C", "to": "B", "in which": "the guest moves 1.48 Å", "top, eV": 1.07}, {"from": "B", "to": "A", "top, eV": null, "note": "No saddle was shown to join these forms. The path is a learned potential's or a straight one, which DFT checked only by single points."}]}, "notes_on_the_results": {"doubts": ["At a limiting saddle it's mostly the host's atoms that move, so its prefactor assumes a quantum of 20 meV for them."]}, "run_times": ["a perfect crystal, relaxed in r²SCAN in VASP, 4 runs (1 to 9 atoms): 72 to 520 s each on 32 vCPUs (AMD EPYC, Intel Xeon).", "a perfect crystal, relaxed in PBEsol in VASP, 3 runs (1 to 9 atoms): 35 to 534 s each on 32 vCPUs (AMD EPYC, Intel Xeon).", "a perfect crystal, relaxed in RPBE in VASP, 3 runs (1 to 9 atoms): 33 to 388 s each on 32 vCPUs (AMD EPYC, Intel Xeon).", "a perfect crystal, relaxed in r²SCAN+rVV10 in VASP, 3 runs (1 to 9 atoms): 38 to 1,070 s each on 32 vCPUs (AMD EPYC, Intel Xeon).", "a reference gas, relaxed in r²SCAN in VASP, with its vibrations, 3 runs (2 to 4 atoms): 197 to 542 s each on 16 vCPUs (AMD EPYC).", "a reference gas, relaxed in PBEsol in VASP, with its vibrations, 3 runs (2 to 4 atoms): 131 to 211 s each on 16 vCPUs (AMD EPYC).", "a reference gas, relaxed in RPBE in VASP, with its vibrations, 3 runs (2 to 4 atoms): 90 to 210 s each on 16 vCPUs (AMD EPYC).", "a reference gas, relaxed in r²SCAN+rVV10 in VASP, with its vibrations, 3 runs (2 to 4 atoms): 550 to 1,448 s each on 16 vCPUs (AMD EPYC).", "single points in r²SCAN and r²SCAN+rVV10 in VASP, with Bader charges by critic2, and r²SCAN's levels on the fine mesh, 5 runs (108 to 109 atoms): 1,956 to 3,605 s each on 32 vCPUs (AMD EPYC, Intel Xeon).", "a PBEsol single point in VASP, on the coarse mesh, 5 runs (108 to 109 atoms): 526 to 723 s each on 16 vCPUs (AMD EPYC, Intel Xeon).", "a RPBE single point in VASP, on the coarse mesh, 5 runs (108 to 109 atoms): 490 to 646 s each on 16 vCPUs (AMD EPYC, Intel Xeon).", "a search for forms and paths with the learned potential PET-OMat-S 1.0, which only proposes structures (109 atoms): 3,103 s on 8 vCPUs (AMD EPYC).", "a search for forms and paths with the learned potential PET-MAD-S 1.6, which only proposes structures (109 atoms): 1,943 s on 8 vCPUs (AMD EPYC).", "the choice of the next runs, with any further paths from the learned potential PET-OMat-S 1.0, 7 runs: 1 to 190 s each on 4 vCPUs (AMD EPYC, Intel Xeon).", "a r²SCAN single point in VASP, to screen a proposed structure, 32 runs (109 atoms): 450 to 1,548 s each on 16 vCPUs (AMD EPYC, Intel Xeon).", "a r²SCAN relaxation in VASP, with the guest's force constants (109 atoms): 1,787 s on 32 vCPUs (Intel Xeon).", "a r²SCAN search for a saddle in VASP, with the guest's force constants and a descent to its ends, 4 runs (109 atoms): 5,059 to 6,853 s each on 32 vCPUs (AMD EPYC, Intel Xeon).", "PBEsol single points in VASP, with and without spin, 2 runs (109 atoms): 1,620 to 1,758 s each on 16 vCPUs (AMD EPYC, Intel Xeon)."]}